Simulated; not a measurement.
{"formula": "CsNa2Fe3(P2O7)2Cl", "space_group": "C2/c", "property": "altermagnetism and spin splitting", "method": {"name": "r²SCAN+U (U = 2.5 eV on Fe)", "program": "dft", "known_error": "Its classing of a given order agreed with a second analysis for all 137 antiferromagnets in our tests, so it is as sure as the calculated order and structure."}, "notes": ["These values belong to the calculated collinear order, which may well not be the real one, and another order would have others.", "The remaining notes are on the crystal's structure and ground state.", "In our tests on oxides, the gap in r²SCAN with a U missed measured ones by 0.5 eV on average, and was about as often too wide as too narrow.", "r²SCAN+U can choose the wrong magnetic order, or give one to a crystal that really has none."], "structure": {"cell": {"a": 20.914, "b": 5.235, "c": 13.769, "beta": 118.62}, "sites": [["Cs", "4a", 0, 0, 0], ["Na", "8f", 0.221, 0.0349, 0.1517], ["Fe", "4e", 0, 0.5625, 0.25], ["Fe", "8f", 0.1543, 0.0111, 0.8432], ["P", "8f", 0.12, 0.4863, 0.6748], ["P", "8f", 0.1587, 0.4761, 0.4928], ["O", "8f", 0.0416, 0.4966, 0.6519], ["O", "8f", 0.1081, 0.4762, 0.0509], ["O", "8f", 0.119, 0.3714, 0.8859], ["O", "8f", 0.158, 0.1885, 0.4738], ["O", "8f", 0.155, 0.7754, 0.214], ["O", "8f", 0.1685, 0.2979, 0.2457], ["O", "8f", 0.2324, 0.4187, 0.0734], ["Cl", "4e", 0, 0.0375, 0.25]], "relaxed_in": "r²SCAN+U (U = 2.5 eV on Fe)", "starting_structure": "a measured one from the Crystallography Open Database"}, "values": {"is_altermagnet": false, "largest_spin_moment_within_a_sphere_μB": 3.46, "best_other_order_less_best_altermagnet_meV_per_magnetic_atom": -6.0}, "ground_state": {"method": "r²SCAN+U", "program": "dft", "energy_above_hull_meV_per_atom": 0, "magnetic_order": "antiferromagnetic"}, "notes_on_the_results": {"notes": ["In the calculated order, spins are opposed in half of the Fe1–Fe2 pairs at 3.62 Å and in half at 4.14 Å. An element's sites are numbered as they come in the structure. The real crystal's pattern can be another.", "It isn't an altermagnet, since a translation takes one spin's atoms to the other's, which makes the two spins' bands the same at every k-point. Of the orders that were searched, the best altermagnet lies 6 meV per Fe higher. That compares the best order of each sort on the structure and k-points of the search's rougher runs, and so leaves out what each gains by relaxing."]}}